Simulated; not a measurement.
{"formula": "TiW5", "space_group": "Cmmm", "property": "electric field gradients and quadrupole couplings", "method": {"name": "r²SCAN", "program": "dft", "known_error": "In our tests on 74 crystals, 83 quadrupole couplings of various elements lay typically 10% from the measured ones, and within 25% four times in five, though small ones can be far off."}, "notes": ["The gradients are for atoms at rest. Vzz is the tensor's principal value of largest size. A coupling is the size of eQVzz/h, for the isotope's tabulated quadrupole moment Q (Stone, IAEA, INDC(NDS)-0833, 2021). A site's number counts its element's sites in the structure's order.", "Spin–orbit coupling is left out, which can move the gradients at and beside W. In our tests it moved some heavy elements' by next to nothing, and Bi's in Bi₂Se₃ by over half.", "We haven't compared a gradient at W1, W2 and W3 with measurement, so the known error doesn't cover it."], "caution": "Some of these results are doubtful; see the notes after them.", "values": {"sites": {"Ti": {"Vzz_1e21_V_per_m2": 0.44, "asymmetry": 0.41, "Vzz_axis": "along b", "isotope": "49Ti", "quadrupole_coupling_size_MHz": 2.64, "highest_NQR_line_MHz": 0.555}, "W1": {"Vzz_1e21_V_per_m2": 12.2, "asymmetry": 0.51}, "W2": {"Vzz_1e21_V_per_m2": 1.72, "asymmetry": 0.83}, "W3": {"Vzz_1e21_V_per_m2": -5.01, "asymmetry": 0.87}}}, "structure": {"cell": {"a": 4.488, "b": 13.413, "c": 3.155}, "sites": [["Ti", "2a", 0, 0, 0], ["W", "2c", 0.5, 0, 0.5], ["W", "4i", 0, 0.3342, 0], ["W", "4j", 0, 0.1683, 0.5]], "relaxed_in": "r²SCAN", "starting_structure": "a calculated one from the Alexandria database"}, "ground_state": {"method": "r²SCAN", "program": "dft", "energy_above_hull_meV_per_atom": 34, "magnetic_order": "none"}, "notes_on_the_results": {"notes": ["At Ti, a coarser mesh of k-points changes the gradient by 11%.", "At W1, W2 and W3, a coarser mesh of k-points may change the gradient by up to a quarter, or by 0.04 × 10²¹ V/m² where it is small.", "Where the asymmetry is near 1, Vzz's sign and axis say little.", "The remaining notes are on the crystal's structure and ground state.", "The crystal lies 34 meV per atom above another structure of this formula, one built by analogy with a form of TiTaW₄, in space group Cmmm too but with its atoms arranged differently."]}, "run_times": {"this_property": ["r²SCAN single point with electric field gradients (6 atoms, 3,888 k-points): 17 s on 16 vCPUs (AMD EPYC).", "r²SCAN single point with electric field gradients (6 atoms, 1,920 k-points): 32 s on 4 vCPUs (AMD EPYC).", "Together these used 6.7 vCPU-minutes."]}}